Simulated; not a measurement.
{"formula": "Ba3MgSb2O9", "space_group": "P6_3/mmc", "property": "point defect", "of": {"defect": "Sm on Ba's site", "site": ["Ba", "2b", 0, 0, 0.25]}, "method": {"name": "HSE06 supercell at one k-point, with the atoms held where r²SCAN left them after a search in PBEsol, and corrected for its size, with the 4f electrons of Sm held in the core, as many as Sm³⁺ has", "program": "VASP 6.6.1, with our DFT code for the band gap and the permittivities, and pydefect 0.10.1 for the correction", "known_error": "This sort of defect wasn't checked systematically, but donors' levels deeper than 0.1 eV were 0.3 eV from measured ones on average, and anion vacancies' 0.5 eV; any level at which the 4f shell of Sm gains or loses an electron is missing, and so is any charge that needs one."}, "notes": ["VASP then ran HSE06 on three of the defect's structures and on the perfect cell, with the atoms held. Those are the states that were stable in r²SCAN or might become so, and the hybrid hasn't tested any other charge. The valence-band top is the perfect cell's highest level, moved by r²SCAN's step from its k-point to the true top, and the gap of 4.8 eV is HSE06's by our DFT code. These values leave out spin–orbit coupling, which hardly changes the ground state's gap.", "The 4f electrons of Sm are held in the core, so any band edge, level or trapping that they would bring is left out.", "This Sm has its usual valence at a charge of +1, so at −1 the last electrons may be trapped on the host's atoms beside it. Only the nearest neighbours are listed, so longer bonds may be left out.", "The remaining notes are on the crystal's structure and ground state.", "The gap in r²SCAN is typically 20 to 30% too narrow, by our tests."], "caution": "Some of these results are doubtful; see the notes after them.", "values": {"host_band_gap_eV": 4.82, "stable_charges": null, "transition_levels": [{"charges": "+1/-1", "above_valence_band_eV": null, "below_conduction_band_eV": null}]}, "structure": {"cell": {"a": 5.859, "c": 14.459}, "sites": [["Ba", "2b", 0, 0, 0.25], ["Ba", "4f", "1/3", "2/3", 0.0891], ["Mg", "2a", 0, 0, 0], ["Sb", "4f", "1/3", "2/3", 0.6512], ["O", "6h", 0.5185, 0.037, 0.25], ["O", "12k", 0.1692, 0.3384, 0.5837]], "relaxed_in": "r²SCAN", "starting_structure": "a measured one from the Crystallography Open Database"}, "ground_state": {"method": "r²SCAN", "program": "our DFT code", "energy_above_hull_meV_per_atom": 0, "magnetic_order": "none"}, "notes_on_the_results": {"notes": ["Charges from +1 to −1 were calculated, in a supercell of 90 atoms whose images lie 10.1 Å apart. There, at one mean-value k-point, away from Γ, VASP relaxed 13 defect structures with PBEsol, and then, with r²SCAN, the best at each charge that the defect held. A relaxation stops, often at its first step in the second functional, once it is predicted to gain under 4 meV more in the first or 8 meV in the second, and that gain is counted. One that runs out of steps may have up to 50 meV left. The size correction (after Kumagai and Oba) uses a static permittivity of 16 to 20 by axis. Of two sites it is on the one that is lowest at a charge of +1, by 0.01 eV in PBEsol. Its other charges were started only there, and on another site its levels may differ.", "As the Fermi level rises through the gap, the defect's charge seems to go from +1 to −1. (+1/−1) isn't settled: at a charge of 0, the study in r²SCAN, with self-interaction taken out, traps its electron, and the hybrid binds it less than that study does, and by under 0.6 eV if at all, on a structure from that study. Whatever that state's energy, the charges +1 and −1 cross 4.22 eV above the valence-band top and 0.60 eV below the conduction-band bottom, so the donor level is at least that deep. The charge of −1 may not be stable at all, since the state at a charge of 0 may lie lower.", "Counting from the valence-band top, the study from r²SCAN's energies, in the same gap, has (+1/0) at 4.02 eV; (0/−1) unsettled at 4.52 eV. That study's energy at a charge of 0 isn't plain r²SCAN's, whose self-interaction tends to spread a carrier. The trapped electron's energy is taken from its orbital, as calculated in the same structure without that carrier. Not all of that study's levels are settled.", "At a charge of +1, it has 11 O at 2.43 to 3.15 Å, where Ba had 12 O at 2.94 Å (of which 1 O is now 3.52 Å away), and lies 0.4 Å off the site. At a charge of −1, it has 7 O at 2.30 to 3.10 Å, where Ba had 12 O at 2.94 Å (of which 5 O are now 3.14 to 3.32 Å away), and lies 0.3 Å off the site, and 2 O atoms have moved 0.6 to 0.7 Å off their sites.", "With self-interaction taken out, the study in r²SCAN traps an electron 0.80 eV from the conduction-band bottom, at a charge of 0. Methods can differ by half an eV or more on such a carrier, even on one structure.", "These further numbers aren't settled. A state at a charge of 0 isn't counted, since a carrier is bound less than in r²SCAN with its self-interaction taken out. If it is counted, then by HSE06's own states, at +1, 0 and −1, the metastable (+1/0) lies 0.28 eV below the conduction-band bottom.", "HSE06 often makes so wide a gap too narrow, by a few tenths of an eV or, in the widest, by over 2 eV, so levels may lie further from one edge or both than is given, and one just inside the true gap may be missed."]}, "run_times": {"this_property": ["Our DFT code, HSE06 single point with band energies (30 atoms, 32 k-points, bands at 1 k-point): 1.9 min on 16 vCPUs (AMD EPYC).", "Our DFT code, r²SCAN single point with band energies (30 atoms, 50 k-points, bands at 4 k-points): 24 s on 4 vCPUs (AMD EPYC).", "Our DFT code, r²SCAN DFPT Γ-point phonons, permittivity and Born charges with their ground state (30 atoms, 32 k-points, further k-points of its own for the field's response): 2.5 min on 16 vCPUs (Intel Xeon).", "pydefect, finite-size charge corrections, 24 runs: 2 to 6 s each on 4 vCPUs, summing to 76 s.", "Its runs, timed or not, include those on the perfect crystal, and the semilocal search for the defect's structures."]}}